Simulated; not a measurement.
{"formula": "BiPoCl", "space_group": "P3m1", "property": "relaxed structure and formation energy", "method": {"name": "r²SCAN+rVV10", "program": "dft", "known_error": "On layered crystals in our tests, it missed measured formation enthalpies by 0.08 eV per atom and volumes by 1.9% on average."}, "notes": ["A learned potential took the relaxation's first steps, and DFT finished it. No distortion of lower symmetry was looked for, except any that an order of spins or orbitals brings, so the crystal may be unstable against one.", "The hull is built from a list of measured and predicted phases of these elements, in the same method. Most of those were relaxed by a learned potential and then loosely by DFT, which in a few left the potential's cell as it was.", "Without spin–orbit coupling, which lowers free atoms of Tl, Pb, Bi and Po, the cohesive energy is too high.", "The density takes Po's mass number as 209.", "Nearly all the compounds of Po from which the hull is built are copies of like elements' compounds, so a missing competing phase is likelier than usual.", "Polonium has no stable isotope, so this crystal is radioactive.", "Without spin–orbit coupling, the gap in r²SCAN+rVV10 of a compound of Pb, Bi or Po can be far wider than the real one, as it is in PbTe and Bi₂Te₃.", "With spin–orbit coupling a gap in r²SCAN+rVV10 is usually too narrow, so it needn't be nearer the real one than the gap without."], "structure": {"cell": {"a": 4.312, "c": 6.252}, "sites": [["Bi", "1a", 0, 0, 0], ["Po", "1b", "1/3", "2/3", 0.2906], ["Cl", "1c", "2/3", "1/3", 0.7259]], "relaxed_in": "r²SCAN+rVV10", "before_relaxation": {"source": "a guess, made by putting other elements into another crystal's structure, with its cell estimated from like compounds, by learned potentials and a fit to DFT's volumes", "space_group": "P3m1", "cell": {"a": 4.366, "c": 6.48}, "sites": [["Bi", "1a", 0, 0, 0], ["Po", "1b", "1/3", "2/3", 0.2773], ["Cl", "1c", "2/3", "1/3", 0.7401]]}}, "values": {"formation_energy_eV_per_atom": -0.667, "energy_above_hull_meV_per_atom": 0, "cohesive_energy_eV_per_atom": 2.77, "band_gap_eV": 1.08, "gap_is_direct": true, "least_direct_gap_eV": 1.08, "density_g_per_cm3": 7.48, "volume_Å3_per_atom": 33.56, "magnetic_order": "none", "formation_energy_with_spin_orbit_eV_per_atom": -0.586, "band_gap_with_spin_orbit_eV": 0.0, "states_at_fermi_level_with_spin_orbit_per_eV_per_atom": 0.014, "dimensions_of_bonding": 2, "is_polar": true, "nearest_neighbours_Å": {"Bi–Cl": 3.02, "Bi–Po": 3.08}, "neighbours": {"Bi": "3 Cl at 3.02 Å and 3 Po at 3.08 Å", "Po": "3 Bi at 3.08 Å", "Cl": "3 Bi at 3.02 Å"}, "lowest_mixture_of_other_formulas": [{"formula": "Bi2Po3", "space_group": "R-3m", "share_of_atoms": 0.556, "formation_energy_eV_per_atom": -0.162, "structure_is_by_analogy": true}, {"formula": "BiCl3", "space_group": "Cmc2_1", "share_of_atoms": 0.444, "formation_energy_eV_per_atom": -1.23, "structure_is_from": "our own calculations"}], "energy_above_that_mixture_meV_per_atom": -30}, "notes_on_the_results": {"notes": ["The values with spin–orbit coupling rest on a further run, with no atom moved. All the others leave it out. In our tests on four compounds of Pb, formation energies lay 0.12 eV per atom below measured enthalpies on average without the coupling, and 0.03 below with it. The states at the Fermi level that it has with the coupling are averaged over about 0.1 eV, and the mesh of k-points doesn't resolve so few. The states vary steeply with energy near the Fermi level, so their average can be far from the density at that level itself.", "Through its 3 Cl, Bi shares corners with 6 Bi (Bi–Cl–Bi 91°). That count leaves out Po.", "The strongest bonds, judged by their lengths, form layers, and the shortest contact between those is Po–Cl at 3.69 Å.", "The formation energy is relative to rhombohedral Bi, simple cubic Po and Cl₂ molecules.", "Another structure of this formula, one built by analogy with a form of BiTeCl, in space group P6_3mc, lies 2 meV per atom above the crystal, which counts as a tie, and has nearly the same volume.", "The relaxed crystal is itself among the listed phases, one built by analogy with a form of BiTeBr.", "No moments survive from a start with parallel spins.", "The band gap is direct, at A.", "With spin–orbit coupling any gap is at most 0.03 eV."]}, "run_times": {"relaxation_and_ground_state": ["The learned potential PET-MAD, first guess at the structure, which DFT may not use (3 atoms): 13 s on 4 vCPUs (AMD EPYC).", "r²SCAN+rVV10 single point, 2 runs (3 atoms): 6 s (72 k-points) and 13 s (108 k-points, spin-polarised) on 4 vCPUs (AMD EPYC).", "r²SCAN+rVV10 relaxation, 2 runs (3 atoms): 43 s (450 k-points, 4 steps) and 60 s (240 k-points, 15 steps) on 4 vCPUs (AMD EPYC).", "r²SCAN+rVV10 single point with band energies, 2 runs (3 atoms, 108 k-points): 6 s (bands at 15 k-points) and 13 s (bands at 103 k-points) on 4 vCPUs (AMD EPYC).", "r²SCAN+rVV10+SOC single point with band energies (3 atoms, 72 k-points, bands at 8 k-points): 20 s on 4 vCPUs (AMD EPYC).", "r²SCAN+rVV10+SOC single point with band energies (3 atoms, 72 k-points, with a search for the band edges over many further k-points): 33 s on 16 vCPUs (AMD EPYC).", "r²SCAN+rVV10+SOC single point with density of states (3 atoms, 1,521 k-points): 37 s on 16 vCPUs (AMD EPYC).", "Together these used 30 vCPU-minutes."]}}